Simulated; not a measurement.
{"formula": "AgNiO2", "space_group": "R-3m", "property": "band gap", "method": {"name": "HSE06, without phonons or spin–orbit coupling", "program": "dft"}, "notes": ["HSE06 exaggerates a metal's splitting of the spins, and can make a half-metal of one that really has no such gap, or no moments.", "The calculation keeps the crystal's symmetry, so it could miss a gap that needs orbitals or charges to order, or atoms to pair.", "The remaining notes are on the crystal's structure and ground state.", "r²SCAN+U can choose the wrong magnetic order, or give one to a crystal that really has none."], "caution": "Some of these results are doubtful; see the notes after them.", "values": {"band_gap_eV": 0.0, "gap_of_one_spin_eV": 3.31, "sizes_of_the_largest_moments_within_atomic_spheres_μB": {"Ni": 1.25, "O": 0.12}}, "measured": ["Measured on AgNiO2 (2H hexagonal, charge-ordered sqrt3 x sqrt3 cell, P6322): ordered moment 1.522 μB (for Ni, 4 K, neutron powder diffraction)."], "structure": {"cell": {"a": 2.946, "c": 18.313}, "sites": [["Ag", "3a", 0, 0, 0], ["Ni", "3b", 0, 0, 0.5], ["O", "6c", 0, 0, 0.1124]], "relaxed_in": "r²SCAN+U (U = 2.4 eV on Ni)", "starting_structure": "a measured one from the Crystallography Open Database"}, "ground_state": {"method": "r²SCAN+U", "program": "dft", "energy_above_hull_meV_per_atom": 0, "band_gap_eV": 0.0, "magnetic_order": "ferromagnetic"}, "notes_on_the_results": {"notes": ["It is a half-metal in HSE06: the minority spin has a gap of 3.31 eV, with the Fermi level about 0.9 eV above the gap's lower edge.", "In r²SCAN+U it is a half-metal too.", "The remaining notes are on the crystal's structure and ground state.", "The crystal comes out as a metal with its U, which suits insulators: a U favours moments, and an order of charges or orbitals that would open a gap can be missed."], "on_the_method": {"known_error": "In our tests HSE06 and r²SCAN disagreed on which magnets are half-metals, as on Co₂MnSi and Co₂FeSi, and we have no test of one spin's gap against measurement."}}, "run_times": {"this_property": ["HSE06 single point with band energies, 2 runs (4 atoms, 432 k-points, bands at 6 k-points, spin-polarised): 2.0 min each on 16 vCPUs (AMD EPYC).", "PBEsol+U single point, 6 runs (4 atoms, 50 k-points, spin-polarised): 3 to 5 s each on 4 vCPUs (Intel Xeon), summing to 25 s.", "PBEsol+U search for the lowest filling of the orbitals (4 atoms, 50 k-points, spin-polarised, light settings): 18 s on 4 vCPUs (Intel Xeon).", "Together these used 68 vCPU-minutes."]}}